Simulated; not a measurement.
{"formula": "PdGa6Ge2", "space_group": "P-62m", "property": "electric field gradients and quadrupole couplings", "method": {"name": "r²SCAN", "program": "our DFT code", "known_error": "In our tests on 74 crystals, 83 quadrupole couplings of various elements lay typically 10% from the measured ones, and within 25% four times in five, though small ones can be far off."}, "notes": ["The gradients are for atoms at rest. Vzz is the tensor's principal value of largest size. A coupling is the size of eQVzz/h, for the isotope's tabulated quadrupole moment Q (Stone, IAEA, INDC(NDS)-0833, 2021). A site's number counts its element's sites in the structure's order.", "The gradient at Pd is what is left of large parts that cancel. In our repeats of gradients over 0.3 × 10²¹ V/m² that passed our other checks, our DFT code's and VASP's sizes differed by over a quarter at 3 of 36 sites of Pd and 12 of 55 of Pt."], "caution": "Some of these results are doubtful; see the notes after them.", "structure": {"cell": {"a": 6.85, "c": 3.925}, "sites": [["Pd", "1a", 0, 0, 0], ["Ga", "3f", 0.383, 0, 0], ["Ga", "3g", 0.7446, 0, 0.5], ["Ge", "2d", "1/3", "2/3", 0.5]], "relaxed_in": "r²SCAN", "starting_structure": "a calculated one from the Open Quantum Materials Database"}, "values": {"sites": {"Pd": {"Vzz_1e21_V_per_m2": 3.65, "asymmetry": 0.0, "isotope": "105Pd", "quadrupole_coupling_size_MHz": 58.3, "highest_NQR_line_MHz": 17.5}, "Ga1": {"Vzz_1e21_V_per_m2": -6.01, "asymmetry": 0.25, "Vzz_axis": "at right angles to c (towards a neighbouring Pd)", "isotope": "69Ga", "quadrupole_coupling_size_MHz": 24.8, "highest_NQR_line_MHz": 12.5}, "Ga2": {"Vzz_1e21_V_per_m2": 0.97, "asymmetry": 0.98, "isotope": "69Ga", "quadrupole_coupling_size_MHz": 4.0, "highest_NQR_line_MHz": 2.3}, "Ge": {"Vzz_1e21_V_per_m2": 3.79, "asymmetry": 0.0, "isotope": "73Ge", "quadrupole_coupling_size_MHz": 18.0, "highest_NQR_line_MHz": 2.99}}}, "ground_state": {"method": "r²SCAN", "program": "our DFT code", "energy_above_hull_meV_per_atom": 147, "magnetic_order": "none"}, "notes_on_the_results": {"notes": ["By Löwdin's projections, Ga1's p orbital along the axis of Vzz holds 0.64 electrons, and the two across it 0.50 each on average; Ga2's p orbital along the axis of Vzz holds 0.61 electrons, and the two across it 0.65 each on average. These counts move charge from anions to cations, so they compare only between sites with like neighbours, and to about 0.03 electron. In our tests an imbalance of under 0.2 electron followed the gradient poorly.", "At Pd and Ge, a coarser mesh of k-points may change the gradient by up to a quarter, or by 0.04 × 10²¹ V/m² where it is small.", "Where the asymmetry is near 1, Vzz's sign and axis say little."]}, "run_times": {"this_property": ["Our DFT code, r²SCAN single point with electric field gradients (9 atoms, 3,024 k-points): 38 s on 16 vCPUs (Intel Xeon).", "Our DFT code, r²SCAN single point with electric field gradients (9 atoms, 1,600 k-points): 31 s on 4 vCPUs (AMD EPYC).", "Our DFT code, r²SCAN single point (9 atoms, 637 k-points): 26 s on 4 vCPUs (AMD EPYC).", "Together these used 14 vCPU-minutes."]}}